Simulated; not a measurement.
{"defect": "interstitial O", "place": "0.5 Å into the Si from interface 2, Si(110) under SiO₂", "stack": "SiO₂ on Si(110)", "series": ["interstitial O in a stack of SiO₂ on Si(110), by its depth at interface 2, Si(110) under SiO₂"], "model": "The clean cell has 231 atoms and is 10.9 × 11.5 Å in the plane. It repeats 19 Å of Si and 12 Å of amorphous SiO₂, with no vacuum. In the plane the Si has r²SCAN's lattice constant (a = 5.444 Å). The film is one small, fully bonded network of about 2.3 g/cm³, which stands in for the glass. The channel's atoms with one, two and three bonds to O number 10, 1 and 0 at interface 1, and 10, 0 and 0 at interface 2. The cell is one of 48 networks that were annealed by switching bonds under a model of springs, with six H atoms on chosen sorts of site. The learned potential PET-MAD relaxed the lowest, and r²SCAN chose among eight for a low energy, a clean gap, a small field in the channel and a usual density. The cell was aged until 47 anneals and pushes with PET-MAD proposed nothing that r²SCAN put 0.01 eV lower. r²SCAN then relaxed its atoms and its period. A real interface has many local structures, and this is only one.", "method": "Plane-wave PAW DFT in our DFT code, with waves that fade out about a cutoff of 510 eV and end at 561, the one k-point (¼, ¼, ¼) and 0.01 eV of Gaussian smearing. The meta-GGA r²SCAN and the screened hybrid HSE06 each relaxed all the atoms, at a fixed lattice. The learned potential PET-MAD, which knows no charge, relaxed 70 starts near this site and proposed 32 forms. Rough neutral single points, and then the relaxed states' orbitals, suggested which charges could be stable with the Fermi level between about -1.6 and 2.7 eV on HSE06's scale below. No charge past ±4 was tried, nor past ±2 in a cell that differs from the clean one only by an O atom or an added H. r²SCAN relaxed the likeliest forms, and some that were built by rule, with the charge +1, 0, −1 or −2. In each charge that it held, it also relaxed any new form among the lowest two that another learned potential found from those forms and 32 or more distortions. That search had two rounds, whose starts and forms are counted together, repeats included. The second had more and other distortions, and handed up to twice as many forms to r²SCAN. HSE06 relaxed the lowest of them and further starts, with the charge +1 or 0. Each charge's lowest state was then solved again, in every functional, with a free spin and a search for lower electronic states. A charge counts only if it stays at the defect. Its periodic images are removed by this study's own solution of Komsa and Pasquarello's model, with a Gaussian charge and a fitted dipole between layers of calculated permittivity, lined up at the far atoms. As a check, HSE06 relaxed each state again in a cell of twice the area, without that search. A layer's band edges are calculated apart, in the same functional on a k-mesh, and lined up by the potential at its inner atoms. They are the bulk material's, and lack a thin layer's confinement, though a monolayer's are those of the lone sheet. A crystal's have r²SCAN's shift from spin–orbit coupling, which nothing else has, and a glass's lie in the tails of its bands. No energy has vibrations or temperature.", "known_errors": "Against 10 measured levels of dangling bonds at Si and SiC under SiO₂, HSE06 was 0.58 eV off on average (28% of the gap). That failed our check, as it did no better between like cases than predicting no change. On Si its +1/0 levels were on average 0.31 eV too low (28%), and its 0/−1 levels 0.13 eV too high (12%). On SiC those of a C adatom over a second-layer C, which may not be the measured centre, were 2.01 eV too high (62%). Against 46 measured levels of main-group defects in bulk crystals, placed in the middle of such stacks' channels, HSE06 gave a value for 43, and was 0.13 eV off on average (7% of the gap). That missed our marks, but beat predicting no change between like cases. Against 24 measured levels of transition metals placed likewise, HSE06 was 0.18 eV off on average (13% of the gap). That passed our check. Against 9 measured levels in insulators, which are less surely assigned, HSE06 gave a value for 7, and was 0.54 eV off on average (8% of the insulator's calculated gap), mostly too low. That missed our marks, but beat predicting no change between like cases. Against 36 measured valence offsets at insulators, HSE06 was 0.73 eV off on average (36% of their size), mostly too low. That missed our marks, but beat predicting no change between like cases. HSE06's isotropic hyperfine couplings were a median of 22% from 9 measured ones. That missed our marks, but beat predicting no change between like cases. This stack's HSE06 barrier for holes from Si into amorphous SiO₂, as a mean over its interfaces, is 0.91 eV (20%) under the median of 4 laboratories' measurements. This stack's HSE06 barrier for electrons from the valence edge of Si into amorphous SiO₂, as a mean over its interfaces, is 0.33 eV (8%) under the median of 2 laboratories' measurements. A 4×4 k-mesh moved r²SCAN's formation energies of seven defects by up to 0.03 eV (about 1%) in a stack on Si that is 12 Å wide, and a Si vacancy's by 0.18 eV (about 5%) in one of 11 Å. The search for forms had one round unless the method says two, and it can miss a lower one, above all in a glass. After one round, a harder search put some charge over 0.1 eV lower in r²SCAN in 18 of 70 random defects, by 0.55 eV on average (19% of those formation energies) and up to 1.3. After two, a third round did so in 8 of 50 others, by 0.47 eV on average (23% of those formation energies) and up to 1.0. A state with fewer than two unpaired electrons had our DFT code's light search for lower electronic states, and its standard one lowered none of 180 such states. In 139 defects, VASP's r²SCAN levels on the same structures differed by 0.02 eV on average (0.8% of the first layer's HSE06 gap).", "notes": ["None of the other charges that were tried gave HSE06 a deep level in that range. This cell can't show a shallow level."], "conventions": "Edges, levels and orbitals count from each functional's own valence edge of Si, where that layer comes nearest to the defect. A formation energy has the Fermi level there, and exchanges atoms with O₂ molecules. Atoms keep their numbers in the clean stack. The near atoms' places count from the defect's centre, with z across the layers. Each is at its periodic image nearest that, so a bond may cross the cell's edge. An IAO charge is an atom's charge in our DFT code's intrinsic atomic orbitals.", "band_edges_eV": {"HSE06": {"Si": {"valence": 0.0, "conduction": 1.13}, "amorphous SiO₂": {"valence": -3.6, "conduction": 3.87}}, "HISS": {"Si": {"valence": 0.0, "conduction": 1.41}, "amorphous SiO₂": {"valence": -4.09, "conduction": 4.45}}, "TASK": {"Si": {"valence": 0.0, "conduction": 1.0}, "amorphous SiO₂": {"valence": -3.38, "conduction": 5.11}}, "r²SCAN": {"Si": {"valence": 0.0, "conduction": 0.76}, "amorphous SiO₂": {"valence": -3.02, "conduction": 3.34}}, "G₀W₀ from HSE06, in the bulk crystal, on HSE06's scale, with no like correction to the defect's levels": {"known_error": "G₀W₀'s edges aren't shown to be better than the hybrids'. It has no vertex terms or vibrations, its gap of Si is 1.41 eV, or 26% over the 1.12 measured at room temperature, and a start from r²SCAN made seven crystals' gaps 6 to 15% narrower.", "Si": {"valence": -0.55, "conduction": 0.86}}}, "lowest held charges as the Fermi level rises through the gap of Si": {"HSE06": ["0"], "HISS": ["0"], "TASK": ["0"], "r²SCAN": ["0"]}, "charge_states": [{"charge": "0", "formation_energy_eV": {"HSE06": -3.16, "HISS": -3.46, "r²SCAN": -3.37}, "in_HSE06": {"net_spin_moment_mu_B": 0, "atoms": [{"atom": "O232", "bonds_angstrom": {"Si11": 1.606, "Si6": 1.61}, "bond_angles_degrees": [145.0], "iao_charge": -0.91}, {"atom": "Si6", "bonds_angstrom": {"O232": 1.61, "O219": 1.644, "Si15": 2.3, "Si5": 2.314}, "bond_angles_degrees": [89.8, 104.1, 108.1, 117.3, 117.6, 118.5], "iao_charge": 1.0, "iao_charge_in_the_clean_stack": 0.48}, {"atom": "Si11", "bonds_angstrom": {"O232": 1.606, "O188": 1.628, "Si22": 2.313, "Si12": 2.317}, "bond_angles_degrees": [102.4, 105.9, 110.6, 110.7, 111.4, 115.0], "iao_charge": 1.03, "iao_charge_in_the_clean_stack": 0.53}], "new_bonds_angstrom": {"Si6–O232": 1.61, "Si11–O232": 1.61}, "broken_bonds_angstrom": {"Si6–Si11": 3.07}, "largest_move_of_a_host_atom_angstrom": {"within 5 Å": 0.71, "beyond": 0.33}, "included_correction_for_periodic_images_eV": 0.0, "near_atoms_angstrom": {"O232": [0.0, 0.0, 0.0], "Si11": [0.63, -1.46, 0.25], "Si6": [-1.24, 0.97, 0.31], "O188": [1.54, -1.68, -1.08], "O219": [-2.29, 0.69, -0.93], "Si5": [0.15, 2.81, 0.12], "O231": [0.65, 2.64, -1.46], "Si22": [1.94, -1.26, 2.15], "Si12": [-1.04, -3.06, 0.39], "Si143": [1.48, -1.43, -2.67], "Si15": [-2.38, 0.7, 2.29], "O172": [-0.01, -1.4, -3.25], "O200": [-2.09, -2.9, -0.88], "Si16": [1.76, 2.67, 1.91], "Si13": [3.18, 0.76, 1.97], "O212": [2.26, -0.06, -3.08], "Si135": [-2.9, 1.82, -1.9]}}, "change of HSE06's formation energy in a cell of twice the area, eV": -0.03, "higher_forms_without_the_electronic_search": {"r²SCAN": [{"eV_higher": 0.33, "net_spin_moment_mu_B": 0, "new_bonds_angstrom": {"Si11–O232": 1.62, "Si22–O232": 1.65}, "broken_bonds_angstrom": {"Si11–Si22": 3.06}}, {"eV_higher": 0.4, "net_spin_moment_mu_B": 0, "new_bonds_angstrom": {"Si11–O232": 1.6, "Si22–O232": 1.63}, "broken_bonds_angstrom": {"Si11–Si22": 3.14}}, {"eV_higher": 0.58, "net_spin_moment_mu_B": 0, "new_bonds_angstrom": {"Si22–O232": 1.62, "Si36–O232": 1.62}, "broken_bonds_angstrom": {"Si22–Si36": 3.18}}, {"eV_higher": 0.62, "net_spin_moment_mu_B": 0, "new_bonds_angstrom": {"Si13–O232": 1.62, "Si22–O232": 1.63}, "broken_bonds_angstrom": {"Si13–Si22": 3.14}}, {"eV_higher": 1.66, "net_spin_moment_mu_B": 0, "new_bonds_angstrom": {"Si6–O232": 1.68, "Si11–O219": 1.64, "Si22–O232": 1.65}, "broken_bonds_angstrom": {"Si6–O219": 3.21, "Si11–Si22": 4.21}}]}}], "to_add_to_HSE06's_formation_energies_eV": {"with O from amorphous SiO₂ that is in equilibrium with the element Si": 4.29}, "charges_tried_and_not_held": {"HSE06": {"+1": "a hole lay in the stack's own filled states, wholly or in part"}, "r²SCAN": {"+1": "a hole lay in the stack's own filled states, wholly or in part", "−1": "an electron lay in the stack's own empty states, wholly or in part", "−2": "an electron lay in the stack's own empty states, wholly or in part"}}, "agreement_of_the_functionals": {"formation_energies_of_one_sign": "1 of 1"}, "run_times": ["r²SCAN relaxation in our DFT code (231 atoms): 48 s on 16 vCPUs (AMD EPYC).", "search of the defect's forms with the learned potential PET-MAD, 2 runs (232 atoms): 511 to 613 s each on 16 vCPUs (AMD EPYC).", "r²SCAN single point with a search for lower states in our DFT code (231 atoms): 91 s on 16 vCPUs (AMD EPYC).", "r²SCAN rough single points on the proposed forms in our DFT code, 5 runs (232 atoms): 84 to 124 s each on 16 vCPUs (AMD EPYC 9755, Intel Xeon 6975P-C).", "r²SCAN relaxation in our DFT code, 16 runs (231 to 232 atoms): 10 to 22 s each on one H100.", "relaxations with a learned potential, and not DFT, 2 runs (232 atoms): 7 to 14 s each on one shared H100.", "r²SCAN single point with a search for lower states in our DFT code (232 atoms): 10 s on one H100.", "HSE06 relaxation in our DFT code (231 atoms): 241 s on 16 vCPUs (AMD EPYC).", "HSE06 single point with a search for lower states in our DFT code, 2 runs (231 to 232 atoms): 29 to 36 s each on one H100.", "HSE06 relaxation in our DFT code, 3 runs (232 to 463 atoms): 14 to 35 s each on one H100.", "HISS single point with a search for lower states in our DFT code, 2 runs (231 to 232 atoms): 44 to 59 s each on one H100.", "TASK single point with a search for lower states in our DFT code (232 atoms): 11 s on one H100.", "TASK single point with a search for lower states in our DFT code (231 atoms): 85 s on 16 vCPUs (AMD EPYC).", "HSE06 relaxation in our DFT code (462 atoms): 34 s on one H200."]}